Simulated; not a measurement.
{"formula": "FeO(OH)", "space_group": "Pmn2_1", "property": "effective masses", "method": {"name": "r²SCAN+U without spin–orbit coupling or phonons, as the bare bands' conductivity masses, averaged over each edge's carriers at 300 K", "program": "The DFT code and BoltzTraP2 26.3.1"}, "notes": ["A carrier's mass is the harmonic mean over directions.", "The distance to the next band is the least at one k-point, among the states within 0.1 eV of the edge.", "The moments are held in their order, which a real crystal may have lost at 300 K. Another order, even of nearly the same energy, can halve or double a heavy mass.", "Values are capped at 50 mₑ. A heavier mass is only rough, and the interpolation's noise can make it far too light.", "These masses can depend strongly on the U, and with the same U two codes differed by a quarter in one of our tests. Real carriers in such a crystal may hop as small polarons, which are left out.", "Coordinates of k are in the reciprocal axes of the conventional cell.", "The remaining notes are on the crystal's structure and ground state.", "The measured crystal that matches it was made under high pressure, and may be only metastable at normal pressure.", "A real form can lie above another if it is made at high pressure or temperature. DFT can also misrank two forms, as r²SCAN puts rutile above anatase, and hcp Co above bcc.", "In our tests on oxides, the gap in r²SCAN with a U missed measured ones by 0.5 eV on average, and was about as often too wide as too narrow.", "r²SCAN+U can choose the wrong magnetic order, or give one to a crystal that really has none."], "caution": "Some of these results are doubtful; see the notes after them.", "structure": {"cell": {"a": 3.011, "b": 4.457, "c": 4.967}, "sites": [["Fe", "2a", 0, 0.2197, 0], ["O", "2a", 0, 0.0068, 0.3399], ["O", "2a", 0, 0.4955, 0.6447], ["H", "2a", 0, 0.3199, 0.5202]], "relaxed_in": "r²SCAN+U (U = 2.5 eV on Fe)", "starting_structure": "a measured one from the Crystallography Open Database"}, "values": {"electron_mass_mₑ": 3.9, "electron_masses_by_direction_mₑ": {"along a": 1.4, "along b": 25, "along c": "over 50"}, "electron_density_of_states_mass_mₑ": 10, "effective_density_of_conduction_states_at_300_K_per_cm3": 7.9e+20, "conduction_bottom_at": "Γ", "distance_to_the_next_conduction_band_of_its_spin_eV": 0.3, "hole_mass_mₑ": 1.3, "hole_masses_by_direction_mₑ": {"along a": 0.68, "along b": 2.1, "along c": 2.8}, "hole_density_of_states_mass_mₑ": 1.9, "effective_density_of_valence_states_at_300_K_per_cm3": 6.7e+19, "valence_top_at": "zone-boundary point k = (0, 0, 0.5)", "distance_to_the_next_valence_band_of_its_spin_eV": 0.63}, "ground_state": {"method": "r²SCAN+U", "program": "dft", "energy_above_hull_meV_per_atom": 6, "magnetic_order": "antiferromagnetic"}, "notes_on_the_results": {"notes": ["Electrons, whose edge lies at Γ: 1.40 mₑ along a, 25.1 along b and 60 along c, with a harmonic mean of 3.89. Their density-of-states mass, with all bands and valleys, is 9.96 mₑ. At the edge's own wavevector, the next band of its spin lies 0.55 eV higher. Among the states within 0.1 eV of the edge, that vertical distance falls to about 0.30 eV.", "The remaining notes are on the crystal's structure and ground state.", "The crystal lies 6 meV per atom above another structure of this formula, a measured one (COD 2211652) in space group Pnma."], "on_the_method": {"known_error": "We have no test on magnets or on bands as narrow as its electrons', whose masses depend strongly on the functional and the U, and whose real carriers often hop as small polarons."}}, "run_times": {"this_property": ["r²SCAN+U single point with band energies, 5 runs (8 atoms, 540 k-points, spin-polarised): from 12 s (bands at 215 k-points) to 14 s (bands at 320 k-points) on 16 vCPUs (AMD EPYC), summing to 64 s.", "r²SCAN+U single point with band energies (8 atoms, 540 k-points, bands at 1 k-point, spin-polarised): 22 s on 4 vCPUs (AMD EPYC).", "BoltzTraP2, band interpolation and Boltzmann transport (8 atoms, 8 bands, 729 irreducible k-points): 18 s on 4 vCPUs (AMD EPYC).", "Together these used 20 vCPU-minutes."]}}